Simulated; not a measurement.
{"formula": "HgAl2Se4", "space_group": "I-4", "property": "point defect", "of": {"defect": "Se on Hg's site"}, "method": {"name": "HSE06 supercell at one k-point, with the atoms held where r²SCAN left them after a search in PBEsol, and corrected for its size", "program": "VASP 6.6.1, with our DFT code for the band gap and the permittivities, and pydefect 0.10.1 for the correction"}, "notes": ["Charges from +4 to −2 were calculated, in a supercell of 56 atoms whose images lie 11.6 Å apart. There, at one mean-value k-point, away from Γ, VASP relaxed 29 defect structures with PBEsol, and then, with r²SCAN, the best at each charge that the defect held. A relaxation stops, often at its first step in the second functional, once it is predicted to gain under 4 meV more in the first or 8 meV in the second, and that gain is counted. One that runs out of steps may have up to 50 meV left. The size correction (after Kumagai and Oba) uses a static permittivity of 10.0 to 11.5 by axis.", "Only the nearest neighbours are listed, so longer bonds may be left out.", "The remaining notes are on the crystal's structure and ground state.", "The gap in r²SCAN is typically 20 to 30% too narrow, by our tests.", "With spin–orbit coupling a gap in r²SCAN is usually too narrow, so it needn't be nearer the real one than the gap without."], "caution": "Some of these results are doubtful; see the notes after them.", "structure": {"cell": {"a": 5.811, "c": 10.819}, "sites": [["Hg", "2a", 0, 0, 0], ["Al", "2b", 0, 0, 0.5], ["Al", "2c", 0, 0.5, 0.25], ["Se", "8g", 0.2279, 0.2307, 0.6377]], "relaxed_in": "r²SCAN", "starting_structure": "a measured one from the Crystallography Open Database"}, "values": {"host_band_gap_eV": 2.41, "stable_charges": [2, 1, 0, -2], "transition_levels": [{"charges": "+2/+1", "above_valence_band_eV": 0.28, "below_conduction_band_eV": 2.13}, {"charges": "+1/0", "above_valence_band_eV": 0.74, "below_conduction_band_eV": 1.67}, {"charges": "0/-2", "above_valence_band_eV": 1.92, "below_conduction_band_eV": 0.49}]}, "ground_state": {"method": "r²SCAN", "program": "our DFT code", "energy_above_hull_meV_per_atom": 0, "magnetic_order": "none"}, "notes_on_the_results": {"notes": ["VASP then ran HSE06 on five of the defect's structures and on the perfect cell, with the atoms held. Those are the states that were stable in r²SCAN or might become so, and the hybrid hasn't tested any other charge. The valence-band top is the perfect cell's highest level, moved by r²SCAN's step from its k-point to the true top, and the gap of 2.4 eV is HSE06's by our DFT code. These values leave out spin–orbit coupling, which narrows the ground state's gap by 0.12 eV.", "As the Fermi level rises through the gap, the defect's charge goes from +2 to +1, then 0, then −2. (+2/+1) lies 0.28 eV above the valence-band top and 2.13 eV below the conduction-band bottom. (+1/0) lies 0.74 eV above the valence-band top and 1.67 eV below the conduction-band bottom. (0/−2) lies 1.92 eV above the valence-band top and 0.49 eV below the conduction-band bottom. It takes more than one electron at once (negative U), and there the charge −1 lies 0.18 eV higher.", "Counting from the valence-band top, the study from r²SCAN's energies, in the same gap, has (+2/+1) at 0.32 eV; (+1/0) at 0.83 eV; (0/−2) at 1.87 eV.", "At a charge of +2, it has 4 Se at 2.58 to 2.67 Å, where Hg had 4 Se at 2.68 Å. At a charge of +1, with one unpaired electron and 85% of the atoms' spin on two Se, it has 3 Se at 2.48 to 2.69 Å, where Hg had 4 Se at 2.68 Å (of which 1 Se is now 3.18 Å away), and lies 0.6 Å off the site. At a charge of 0, it has 3 Se at 2.46 to 2.70 Å, where Hg had 4 Se at 2.68 Å (of which 1 Se is now 3.52 Å away), and lies 0.9 Å off the site. At a charge of −2, it has 2 Al at 2.46 to 2.62 Å and 2 Se at 2.49 to 2.87 Å, where Hg had 4 Se at 2.68 Å (of which 2 Se are now 3.61 to 3.71 Å away), and lies 1.6 Å off the site, and one Se atom has moved 0.9 Å away from the defect's site.", "That near the valence-band top, and at so high a charge, (+2/+1) may not lie in the gap at all, given the error of the correction for the cell's size.", "In the study in r²SCAN, the last hole at a charge of +2 is bound hardly more deeply, if at all, than one that traps itself in the perfect crystal, which gains 0.24 eV with its self-interaction avoided. So it may belong or pass to the host, and that charge may not be stable. HSE06 often makes so wide a gap too narrow, by a few tenths of an eV or, in the widest, by over 2 eV, so levels may lie further from one edge or both than is given, and one just inside the true gap may be missed.", "The remaining notes are on the crystal's structure and ground state.", "Learned potentials relaxed some other structures of this formula and put them higher, and DFT didn't calculate them, so one may still be lower."], "on_the_method": {"known_error": "This sort of defect wasn't checked systematically, but donors' levels deeper than 0.1 eV were 0.3 eV from measured ones on average, and anion vacancies' 0.5 eV."}}, "run_times": {"this_property": ["Our DFT code, r²SCAN single point (7 atoms, 4×4×4 k-mesh): 8 s on 4 vCPUs (Intel Xeon).", "Our DFT code, HSE06 single point with band energies (7 atoms, 4×4×4 k-mesh, bands at 1 k-point): 36 s on 16 vCPUs (Intel Xeon).", "Our DFT code, r²SCAN single point with band energies (7 atoms, 5×5×5 k-mesh, bands at 4 k-points): 9 s on 4 vCPUs (Intel Xeon).", "Our DFT code, r²SCAN DFPT Γ-point phonons, permittivity and Born charges with their ground state (7 atoms, 75 k-points, 7×7×7 k-mesh for the density and further k-points of its own for the field's response): 49 s on 16 vCPUs (AMD EPYC).", "pydefect, finite-size charge corrections, 31 runs: 2 to 3 s each on 4 vCPUs, summing to 69 s.", "Its runs, timed or not, include those on the perfect crystal, and the semilocal search for the defect's structures."]}}